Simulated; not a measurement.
{"formula": "CuSO4", "space_group": "P2_1/m", "property": "band gap", "method": {"name": "HSE06, without phonons or spin–orbit coupling", "program": "dft", "known_error": "In our tests on nine magnetic oxides of copper, HSE06's gap was always wider than the measured one, by 1.4 eV on average."}, "notes": ["Whether the gap is direct is judged in the zone of the magnetic cell, which is twice as large as the crystal's primitive cell and folds its bands.", "Excitations within a partly filled d shell can absorb light far below this gap.", "The remaining notes are on the crystal's structure and ground state.", "r²SCAN+rVV10 can choose the wrong magnetic order, or give one to a crystal that really has none."], "structure": {"cell": {"a": 4.704, "b": 6.708, "c": 4.658, "beta": 86.74}, "sites": [["Cu", "2a", 0, 0, 0], ["S", "2e", 0.3633, 0.25, 0.1871], ["O", "2e", 0.225, 0.25, 0.8918], ["O", "2e", 0.6716, 0.25, 0.1614], ["O", "4f", 0.2462, 0.0636, 0.3181]], "relaxed_in": "r²SCAN+rVV10", "starting_structure": "a calculated one from the Open Quantum Materials Database"}, "values": {"band_gap_eV": 3.94, "gap_type": "indirect, but nearly direct", "least_direct_gap_eV": 3.96, "sizes_of_the_largest_moments_within_atomic_spheres_μB": {"Cu": 0.74}}, "measured": ["Measured on CuSO4 (Pnma): ordered moment 0.83 μB (for Cu, 4.2 K).", "Measured on CuSO4 (CuSO4 type, Pnma): ordered moment 0.8 μB (for Cu, neutron diffraction)."], "ground_state": {"method": "r²SCAN+rVV10", "program": "dft", "energy_above_hull_meV_per_atom": 103, "band_gap_eV": 1.45, "magnetic_order": "antiferromagnetic"}, "notes_on_the_results": {"notes": ["The remaining notes are on the crystal's structure and ground state.", "The crystal lies 103 meV per atom above another structure of this formula, a measured one (COD 9009830) in space group Pnma."]}, "run_times": {"this_property": ["HSE06 single point with band energies (24 atoms, 30 k-points, bands at 9 k-points, spin-polarised): 53 s on 16 vCPUs (AMD EPYC)."]}}